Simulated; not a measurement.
{"formula": "Sc3Pd4Zn4", "space_group": "Immm", "property": "optical response and colour of a metal", "method": {"name": "r²SCAN", "program": "dft", "known_error": "In our tests on 21 metals, its reflectance near 633 nm missed the measured one by 4 percentage points in the median, but by 19 to 28 in copper, TiN and AuAl₂, and in an earlier test by 38 in VN."}, "notes": ["The spectrum is that of independent particles, without local fields or spin–orbit coupling. The free electrons' damping isn't calculated, but taken as 0.1 eV. The transitions between bands are smeared by 0.1 eV, and their lifetimes, which would smooth peaks and dips, are left out.", "A reflectance is a flat surface's at normal incidence, and the colour is that of its mirror reflection in daylight. They and ε are means over polarisations. The film is free-standing and has that mean ε, and the sunlight is AM1.5G. The sphere is far smaller than the wavelength, and a value for a range is a mean over photon energy.", "The lowest plasmon is taken as the first energy at which ε₁ rises through zero with an ε₂ under 2, or under 5 if that zero is sharp. The strongest peak of energy loss can lie far higher. Over 8 eV ε₁ often grazes zero, so the plasmon can be many eV wide, and another zero could have counted. Its energy hasn't been tested against measurement."], "structure": {"cell": {"a": 3.687, "b": 7.456, "c": 13.749}, "sites": [["Sc", "2a", 0, 0, 0], ["Sc", "4j", 0.5, 0, 0.3783], ["Pd", "4h", 0, 0.1905, 0.5], ["Pd", "4i", 0, 0, 0.2221], ["Zn", "8l", 0, 0.2935, 0.3271]], "relaxed_in": "r²SCAN", "starting_structure": "a calculated one from the Alexandria database"}, "values": {"unscreened_plasma_energy_of_free_electrons_eV": 3.89, "least_unscreened_plasma_energy_over_polarisations_eV": 3.65, "polarisation_of_plasmon_and_onset": "along a", "lowest_plasmon_eV": 11.21, "interband_onset_eV": null, "reflectance_percent": {"450 nm": 51, "550 nm": 62, "633 nm": 66, "650 nm": 67}, "permittivity_at_633_nm": {"ε1": -11, "ε2": 16}, "interband_ε2": {"0.5 eV": 114, "0.75 eV": 79, "1 eV": 48, "1.25 eV": 32, "1.5 eV": 24, "2 eV": 16, "3 eV": 9.7, "5 eV": 6.3}, "plasmonic_quality_−ε1/ε2_at_633_nm": 0.67, "colour_CIELAB": {"L*": 83, "a*": 0, "b*": 10, "C*": 10}, "sunlight_absorbed_by_an_opaque_piece_percent": 33, "daylight_through_a_10_nm_film_percent": 31, "width_of_hyperbolic_range_eV": 0.0, "absorption_of_a_small_sphere_in_water_um2_per_um3": {"400 to 700 nm": 22, "700 to 1350 nm": 4.1}, "mean_interband_ε2_from_800_to_2500_nm": 55}, "ground_state": {"method": "r²SCAN", "program": "dft", "energy_above_hull_meV_per_atom": 101, "magnetic_order": "none"}, "notes_on_the_results": {"notes": ["The free electrons' plasma energy is 3.89 eV (4.3 along a, 3.6 along b and 3.7 along c). The plasmon is given for light polarised along a, where the crystal conducts best. With the transitions between bands, the lowest plasmon lies at 11.21 eV, where that polarisation's ε₁ rises through zero and ε₂, with the free electrons' part, is 1.1.", "For light polarised along a, the ε₂ of the transitions between bands is already over 1 at 0.3 eV, the lowest energy that is looked at, so no onset is given. A clear window, in which it stays under 1 just above the plasmon, is looked for only where the plasmon lies under 5 eV.", "At 633 nm, by axis, ε is −12 + 22i along a, −7.3 + 14i along b and −13 + 13i along c. Depending on the polarisation, it reflects 67% along a, 61% along b and 72% along c, a contrast of 11 points.", "The absorption of a small sphere of it in water has no strong, clear peak between 0.5 and 5 eV, but rises to 84 μm² per μm³ by 5 eV. The sphere's plasmon needs ε₁ near −3.5 and a small ε₂.", "From 2.96 eV to 3.17 eV, ε₁ is negative for one polarisation and positive for another, and that is the widest of several such stretches. But to count as hyperbolic it has to be larger in size than ε₂ in both, and no such range is 0.05 eV wide. Within that stretch it comes nearest at 3.08 eV, where ε is −3.9 + 10i along a, 0.70 + 11i along b and −1.2 + 9.1i along c."]}, "run_times": {"this_property": ["r²SCAN single point with independent-particle optics (11 atoms, 432 k-points, 172 bands, k·p interpolation between the k-points): 4.1 min on 4 vCPUs (Intel Xeon)."]}}